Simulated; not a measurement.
{"formula": "NiGa2CrO6", "space_group": "C2/c", "property": "lattice thermal conductivity", "of": {"temperature_K": 300}, "method": {"name": "the phonons' Boltzmann equation with three-phonon, four-phonon and isotope scattering but none by electrons or spins, and wave-like tunnelling between branches, on forces from r²SCAN+U", "program": "The DFT code, phono3py 4.13 and FourPhonon 1.3, with our own scripts for the force constants", "known_error": "In our test of r²SCAN near 300 K on 44 crystals that are bonded in three dimensions, it lay typically 13% above single crystals' measured values and 50% above polycrystals', and one in ten was off by a factor of 2. None of those was a metal or a magnet, or held hydrogen."}, "notes": ["The conductivity is a mean over directions, for the perfect lattice as it is at 0 K, whether or not that survives to this temperature.", "The force constants were fitted to the forces in 70 randomly displaced supercells, without the long-range forces of Born charges, which need a gap.", "The forces are those of the ferromagnetic state that was calculated, at 0 K. Heat that the spins carry is left out, and so is their scattering of phonons. That scattering would lower the lattice's part, above all where the spins are disordered.", "The strongest bonds set the cubic forces' share, which says little of a loosely held atom.", "The carriers' medians are weighted by the heat that each mode carries, and that of the free path needn't be the product of the other two. These medians follow whichever modes still carry the heat, so more scattering can raise them.", "Branches are counted from the lowest at each wavevector.", "The phonons' mesh has 350 wavevectors, and a listed mode's share of the heat is that of all its equivalent wavevectors together. The modes nearest Γ also stand for the longer waves that the mesh misses, so their shares, and those of the lowest frequencies, depend on the mesh.", "Tunnelling between branches is in the conductivity, and is left out of the shares of the heat and of the medians.", "The crystal is taken as perfectly ordered, and any mixing of its elements on one kind of site, as in a solid solution, would usually lower the conductivity, and greatly if their masses differ widely.", "An element's sites are numbered in the order in which the structure lists them.", "The heat capacity and the diffusivity too are the vibrations' alone.", "The supercells' electrons are smeared by 0.2 eV, which weakens any anomaly that comes from the Fermi surface.", "Wavevectors q are in the reciprocal axes of the conventional cell.", "The remaining notes are on the crystal's structure and ground state.", "r²SCAN+U can choose the wrong magnetic order, or give one to a crystal that really has none."], "caution": "Some of these results are doubtful; see the notes after them.", "values": {"conductivity_W_per_m_K": 18, "conductivity_by_axis_W_per_m_K": {"a": 16, "b": 16, "c": 24}, "isotopically_pure_conductivity_W_per_m_K": 18, "conductivity_in_100_nm_grains_W_per_m_K": 8.5, "conductivity_by_axis_within_one_100_nm_grain_W_per_m_K": {"a": 6.4, "b": 7.5, "c": 12}, "frequency_below_which_heat_is_carried_in_100_nm_grains_cm-1": {"50%": 97, "90%": 231}, "percent_of_heat_by_the_lowest_three_branches_in_100_nm_grains": 64, "lattice_thermal_diffusivity_mm2_per_s": 6.2, "isochoric_heat_capacity_MJ_per_m3_K": 2.93, "heat_carriers": {"median_free_path_nm": 130, "median_speed_km_per_s": 3.5, "median_lifetime_ps": 29, "percent_of_heat_capacity_that_carries_half_the_heat": 0.56}, "frequency_below_which_heat_is_carried_cm-1": {"50%": 70, "90%": 176}, "percent_of_heat_by_frequency_cm-1": {"0 to 25": 5, "25 to 50": 21, "50 to 75": 29, "75 to 100": 20, "100 to 125": 8, "125 to 150": 4, "150 to 175": 3, "175 to 200": 3, "200 to 225": 2, "225 to 250": 1, "over 250": 4}, "percent_of_heat_by_branch": {"1": 25, "2": 34, "3": 23, "4": 2, "5": 2, "6": 1, "7 to 60": 12}, "modes_that_carry_the_most_heat": [{"branch": 3, "at": "q = (1/5, 0, 0)", "equivalent_wavevectors": 2, "frequency_cm-1": 52, "speed_km_per_s": 7.1, "lifetime_ps": 83, "percent_of_heat": 4.1}, {"branch": 2, "at": "q = (0, 1/5, 0)", "equivalent_wavevectors": 2, "frequency_cm-1": 32, "speed_km_per_s": 4.1, "lifetime_ps": 170, "percent_of_heat": 3.2}, {"branch": 2, "at": "q = (1/5, 1/5, 0)", "equivalent_wavevectors": 4, "frequency_cm-1": 39, "speed_km_per_s": 3.8, "lifetime_ps": 110, "percent_of_heat": 2.9}, {"branch": 2, "at": "q = (0, 0, 1/7)", "equivalent_wavevectors": 2, "frequency_cm-1": 38, "speed_km_per_s": 4.0, "lifetime_ps": 120, "percent_of_heat": 2.7}, {"branch": 3, "at": "q = (0, 0, 1/7)", "equivalent_wavevectors": 2, "frequency_cm-1": 72, "speed_km_per_s": 7.5, "lifetime_ps": 34, "percent_of_heat": 2.6}, {"branch": 3, "at": "q = (0, 1/5, 1/7)", "equivalent_wavevectors": 4, "frequency_cm-1": 88, "speed_km_per_s": 6.7, "lifetime_ps": 24, "percent_of_heat": 2.3}, {"branch": 2, "at": "q = (1/5, 0, 0)", "equivalent_wavevectors": 2, "frequency_cm-1": 24, "speed_km_per_s": 3.2, "lifetime_ps": 220, "percent_of_heat": 2.2}, {"branch": 3, "at": "q = (1/5, 1/5, 0)", "equivalent_wavevectors": 4, "frequency_cm-1": 70, "speed_km_per_s": 6.3, "lifetime_ps": 29, "percent_of_heat": 2.1}], "heat_capacity_weighted_anharmonic_linewidth_percent_of_frequency": 0.91, "cubic_forces_at_classical_thermal_displacements_percent_of_harmonic": 16, "four_phonon_percent_of_heat_carrying_phonons_scattering": 3, "tunnelling_percent_of_conductivity": 2}, "structure": {"cell": {"a": 9.421, "b": 8.807, "c": 5.117, "beta": 98.77}, "sites": [["Ni", "4e", 0, 0.0847, 0.25], ["Ga", "8f", 0.1889, 0.4047, 0.301], ["Cr", "4e", 0, 0.7371, 0.25], ["O", "8f", 0.1058, 0.2519, 0.088], ["O", "8f", 0.1135, 0.0968, 0.6286], ["O", "8f", 0.1306, 0.4139, 0.6313]], "relaxed_in": "r²SCAN+U (U = 2.4 eV on Ni and 1 eV on Cr)", "starting_structure": "a calculated one from the Alexandria database"}, "ground_state": {"method": "r²SCAN+U", "program": "dft", "energy_above_hull_meV_per_atom": 70, "magnetic_order": "ferromagnetic", "kind_of_order_is_decided_in_this_method": false}, "notes_on_the_results": {"notes": ["In r²SCAN+U the crystal has no gap, or one of under 0.1 eV. Heat that electrons carry, which is most of a good metal's, is left out, and so is their scattering of phonons. In our test, InAs, InSb and black phosphorus, whose calculated gaps are under 0.1 eV, came within 13% of their measured conductivities. Cu, TiC and θ-TaN came within 15% of the lattice's part in published calculations that have that scattering, but W was 4 times as high. Al was about 2 to 3.5 times as high as published even without it. TiN, HfN, TaC and NbC, which were checked for their high values, were 4 to 9 times as high as published lattice parts.", "The conductivity would be 3% higher without four-phonon scattering, and 1% lower in the relaxation-time approximation.", "Our own correction for the longest sound waves, which phono3py's mesh samples poorly, gives 18% of the conductivity.", "The grains' walls are taken to scatter every phonon. The conductivity in grains includes 0.37 W/(m K) of tunnelling, which was calculated again with the walls' scattering added to the modes' widths. The values by axis within one grain include tunnelling.", "By the fitted force constants, the lowest optical mode at Γ is 114 cm⁻¹, with 68% of its kinetic energy on Ga, 14% on O and 13% on Cr; and the lowest mode of the waves that double the cell, at the zone-boundary point q = (1, 0, 0), is 79 cm⁻¹, moving the atoms mostly along c, with 38% of its kinetic energy on Ga, 28% on O (13% on O1), 18% on Ni and 15% on Cr. A mode can be low because its atoms are heavy, so these shares needn't show which atom is held most loosely.", "A separate calculation of its harmonic spectrum, by frozen waves, found no imaginary mode at its own wavevectors.", "The remaining notes are on the crystal's structure and ground state.", "The magnetic order is undecided, since the lowest states are too close to rank with confidence.", "The gap depends on the order: in r²SCAN+U and on the same k-points, another state, with opposed spins and no net moment, has a gap of 0.20 eV.", "The crystal comes out as a metal with its U, which suits insulators: a U favours moments, and an order of charges or orbitals that would open a gap can be missed."]}, "run_times": {"this_property": ["Drawing of randomly displaced supercells: 3 s on 4 vCPUs (AMD EPYC).", "r²SCAN+U single point, 74 runs (spin-polarised): from 67 s (60 atoms, 36 k-points) to 10 min (100 atoms, 32 k-points) on 16 vCPUs, summing to 5.6 h.", "phono3py and FourPhonon, phonon Boltzmann transport with three-phonon scattering and randomly sampled four-phonon processes, after a fit of force constants to given forces (20 atoms, 350 three-phonon q-points): 5.3 min on 16 vCPUs (AMD EPYC).", "Together these used 91 vCPU-hours."]}}